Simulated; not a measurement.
{"formula": "CoFe2F8", "space_group": "I-42m", "property": "altermagnetism and spin splitting", "method": {"name": "r²SCAN+U (U = 2.3 eV on Co and 2.5 eV on Fe)", "program": "dft", "known_error": "Its classing of a given order agreed with a second analysis for all 137 antiferromagnets in our tests, so it is as sure as the calculated order and structure."}, "notes": ["The remaining notes are on the crystal's structure and ground state.", "In our tests on five chlorides and bromides, the gap in r²SCAN with a U was up to 1.5 eV too narrow. We have tested no fluoride, whose gap may be several eV too narrow.", "r²SCAN+U can choose the wrong magnetic order, or give one to a crystal that really has none."], "structure": {"cell": {"a": 4.654, "c": 11.255}, "sites": [["Co", "2a", 0, 0, 0], ["Fe", "4e", 0, 0, 0.3227], ["F", "8i", 0.2052, 0.2052, 0.1904], ["F", "8i", 0.223, 0.223, 0.4289]], "relaxed_in": "r²SCAN+U (U = 2.3 eV on Co and 2.5 eV on Fe)", "starting_structure": "a calculated one from the Open Quantum Materials Database"}, "values": {"is_altermagnet": false, "largest_spin_moment_within_a_sphere_μB": 4.04}, "ground_state": {"method": "r²SCAN+U", "program": "dft", "energy_above_hull_meV_per_atom": 68, "magnetic_order": "antiferromagnetic"}, "notes_on_the_results": {"notes": ["In the calculated order, spins are parallel out to 3.63 Å, and opposed in all of the Fe–Fe pairs at 3.68 Å and in all of the Co–Fe pairs at 3.85 Å. The real crystal's pattern can be another.", "It isn't an altermagnet, since a translation takes one spin's atoms to the other's, which makes the two spins' bands the same at every k-point. None of the orders that were searched is one.", "The remaining notes are on the crystal's structure and ground state.", "The crystal's relaxation began in space group I-4 with 11 atoms in the primitive cell, and ended within 0.03 Å of the higher symmetry of space group I-42m."]}}